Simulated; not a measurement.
{"formula": "LiBaNpN3", "space_group": "Cmcm", "property": "refractive index and optical absorption", "method": {"name": "r²SCAN by independent particles, moved to HSE06's gap, without excitons, local fields, phonons or spin–orbit coupling", "program": "dft", "known_error": "We have no test on magnets, and in our tests on 54 other crystals with direct gaps over 1.2 eV, it missed the refractive index measured below the gap by 3% on average."}, "notes": ["In a magnet one shift for all transitions is crude, and those within an ion's own shell, which colour many such crystals, are missing. With Np, spin–orbit coupling could lower the edge by anything from almost nothing to about 1.2 eV, and no value from this spectrum is corrected for that. If p, d or f levels of Np form a band edge, spin–orbit coupling mixes them, which can brighten a weak or forbidden transition, though not one that parity forbids. r²SCAN misplaces the f levels of Np, so the transitions from or to them are unreliable.", "Spin–orbit coupling, which is left out, splits a partly filled f shell, and may change the gap and this spectrum markedly.", "The onsets share the error of HSE06's gap. We have no test on such magnets, and in our tests on four magnetic dioxides of actinides HSE06 missed the measured gap by 0.3 eV on average.", "The remaining notes are on the crystal's structure and ground state.", "A partly filled 5f shell has several states in r²SCAN, and a calculation can end in one that is up to 0.1 eV per atom above the lowest, with another gap and another ranking of the magnetic orders.", "The ground state's moments on neptunium are the spins alone, without the orbital moments that spin–orbit coupling brings. The real moments on neptunium, and their order, may be quite different, or they may vanish.", "r²SCAN puts the filled 5f levels of neptunium too high and the empty ones too low, so the real gap may be much wider than r²SCAN's.", "With spin–orbit coupling a gap in r²SCAN is usually too narrow, so it needn't be nearer the real one than the gap without.", "r²SCAN can choose the wrong magnetic order, or give one to a crystal that really has none."], "values": {"refractive_index_at_long_wavelengths": 2.72, "electronic_permittivity": 7.39, "refractive_index_at_589_nm": 2.96, "refractive_index_at_589_nm_by_polarisation": {"along a": 3.23, "along b": 2.64, "along c": 2.98}, "birefringence_at_long_wavelengths": 0.451, "birefringence_at_589_nm": 0.589, "abbe_number": null, "onset_of_direct_absorption_at_1_per_μm_eV": 2.72, "onset_above_band_gap_eV": 0.31, "onset_of_direct_absorption_at_10_per_μm_eV": 3.11, "direct_absorption_at_589_nm_per_μm": 0, "efficiency_of_an_ideal_solar_cell_0.5_μm_thick_by_direct_absorption_percent": 7.9}, "structure": {"cell": {"a": 3.495, "b": 11.859, "c": 8.578}, "sites": [["Li", "4c", 0, 0.4628, 0.25], ["Ba", "4c", 0, 0.7316, 0.25], ["Np", "4a", 0, 0, 0], ["N", "4c", 0, 0.0446, 0.25], ["N", "8f", 0, 0.3929, 0.0423]], "relaxed_in": "r²SCAN", "starting_structure": "a calculated one from the Alexandria database"}, "ground_state": {"method": "r²SCAN", "program": "dft", "energy_above_hull_meV_per_atom": 0, "magnetic_order": "antiferromagnetic"}, "notes_on_the_results": {"notes": ["Every transition is moved up by 1.11 eV, which makes the least direct gap 2.41 eV, as in HSE06. That is also its band gap.", "The transition across r²SCAN's least direct gap is forbidden or nearly so: its Kane energy 2|p|²/m is under 0.01 eV. The first transition at that point whose mean Kane energy is 1 eV or more lies 1.09 eV higher.", "Direct absorption that is under 1 per μm, but can still matter in a thick piece, begins at the least direct gap of 2.41 eV.", "The polarisations' onsets lie close together: their spread, from where one reaches 1 per μm to where all do, is 0.07 eV.", "Up to 9 eV, the mean ε₂, smoothed by 0.1 eV, has peaks of 10 at 3.8 eV, 9.6 at 5.5 eV and 5.7 at 7.5 eV.", "The mean index rises by 0.2574 from 656 to 486 nm, for an Abbe number of 7.6, which doesn't count, since the crystal absorbs at or near those wavelengths.", "Sunlight (AM1.5G) offers 7.4 mA/cm² above the band gap of 2.41 eV, of which a film 500 nm thick on a mirror, with no reflection at its front, absorbs 4.1. With only the radiative loss of a perfect absorber with that gap, a film's efficiency would be 7.9%."]}, "run_times": {"this_property": ["HSE06 single point with band energies, 2 runs (24 atoms, 24 k-points, bands at 4 k-points, spin-polarised): 4.0 to 12 min each on 16 vCPUs.", "PBEsol+U single point, 2 runs (24 atoms, 8 k-points, spin-polarised): 38 to 42 s each on 4 vCPUs (Intel Xeon).", "PBEsol+U search for the lowest filling of the orbitals (24 atoms, 8 k-points, spin-polarised, light settings): 40 s on 4 vCPUs (Intel Xeon).", "r²SCAN single point with independent-particle optics, 2 runs (24 atoms, 120 k-points, spin-polarised): 33 s (1 k-point for the optics, 100 empty bands) and 12 min (143 empty bands, k·p interpolation between the k-points) on 16 vCPUs (AMD EPYC).", "Together these used 7.9 vCPU-hours."]}}